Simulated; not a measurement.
{"material": "monolayer HfSe₂ on Nb(110)", "family": "contacts to monolayer semiconductors", "design": {"channel": "HfSe2", "contact": "Nb", "face": null}, "system": "monolayer HfSe₂ on Nb(110)", "channel": "HfSe₂", "contact": "Nb", "contact_structure": "bcc", "contact_face": "(110)", "method": "One unstrained sheet on a slab of the contact, relaxed in r²SCAN+rVV10 by our DFT code, with 0.1 eV of Gaussian smearing, from a structure that the learned potential PET-MAD had chosen and relaxed. The free sheet's HSE06 band edges, with spin–orbit shifts from r²SCAN in VASP, are placed by the electrostatic potential at the sheet's innermost atoms. The values are the cells' weighted mean.", "check_against_measurements": {"summary": "Against published spectra of 18 monolayers on clean conductors (such as those of Bruix et al.), hole barriers were 0.20 eV off (root mean square, and 0.64 at worst), and the change from one channel to another 0.13 eV off, while three monolayer transistors' electron barriers (Xing et al. and Liu et al.) were 0.16 to 0.63 eV under the calculated ones. The change from one contact to another is much less sure: in those spectra it was 0.23 eV off, no better than predicting no change (0.20), and in devices, mostly of thicker flakes that were calculated as one sheet, it was 0.34 eV off against 0.42, a gain that rests on one laboratory's series, with only 5 of 14 large calculated changes measured at half their size or more. One more measured contact gave no result, as its relaxation didn't settle. A later comparison, with one spectrum each of MoSSe, WSSe, PtTe₂, phosphorene, arsenene and PbI₂ (such as that of Sakano et al.), was worse: their hole barriers were 0.38 eV off (0.73 for phosphorene), and a change of channel 0.41 eV, against 0.73 for predicting none. Beyond those, only the dichalcogenides of Mo and W, PtSe₂, InSe and GaSe were compared. The other properties, the metallic compounds and most of the other contacts weren't.", "properties": {"electron barrier": {"bar": "missed, with an error of 0.23 eV in a change of contact in spectra, against 0.20 for predicting no change, though it met the bar in devices and, over all the spectra, for a change of channel", "least_change_taken_as_resolved": "0.45 eV"}, "hole barrier": {"bar": "missed, with an error of 0.23 eV in a change of contact in spectra, against 0.20 for predicting no change, though it met the bar in devices and, over all the spectra, for a change of channel", "least_change_taken_as_resolved": "0.45 eV"}}, "failed": {"a barrier's change between two contacts, against spectra": "an error in a change of 0.23 eV, against a bar of 0.40 and 0.20 for predicting no change, though it beat that against devices"}}, "limits": "This is an ideal, clean and static contact to an undoped sheet, unlike a metal that is evaporated straight onto one. The free sheet's edges are moved rigidly, which leaves out the contact's screening of the gap and the mixing of their states. Barriers read from transistors can be far lower. Only pure Fe, Co and Ni have spin, and no charge density wave is looked for, though a contact's free top layer can relax into one. The sheet can shift one thin slab's work function by up to about 0.3 eV.", "caution": "Some of these results are doubtful; see the notes after them.", "definitions": "The electron barrier is the sheet's conduction edge less the Fermi level, and the hole barrier the Fermi level less its valence edge. The spacing is between the two facing planes of atoms. The work of separation parts the two without letting either relax.", "free_sheet": {"structure": "1T", "lattice_A": [3.754, 3.754], "ionisation_energy_eV": 5.908, "electron_affinity_eV": 4.772}, "values": {"electron_barrier_eV": 0.184, "hole_barrier_eV": 0.952, "work_function_of_slab_underside_eV": 4.699, "vacuum_level_change_on_adding_sheet_eV": 0.068, "rigid_work_of_separation_J_per_m2": 1.758, "spacing_between_outer_planes_A": 2.22}, "cells": [{"contact_thickness": "4 planes", "contact_strains": [0.0072, -0.0132], "area_A2": 61.04, "weight": 0.5, "values": {"electron_barrier_eV": 0.185, "hole_barrier_eV": 0.951, "work_function_of_slab_underside_eV": 4.703, "vacuum_level_change_on_adding_sheet_eV": 0.072, "rigid_work_of_separation_J_per_m2": 1.729, "spacing_between_outer_planes_A": 2.228}, "largest_force_eV_per_A": 0.031, "structure_from_learned_potential": {"cell_A": [[-0.0, 6.503, 0.0], [-9.386, -3.251, 0.0], [0.0, 0.0, 26.546]], "symbols": ["Hf", "Se", "Se", "Hf", "Se", "Se", "Hf", "Se", "Se", "Hf", "Se", "Se", "Hf", "Se", "Se", "Nb", "Nb", "Nb", "Nb", "Nb", "Nb", "Nb", "Nb", "Nb", "Nb", "Nb", "Nb", "Nb", "Nb", "Nb", "Nb", "Nb", "Nb", "Nb", "Nb", "Nb", "Nb", "Nb", "Nb", "Nb", "Nb", "Nb", "Nb", "Nb", "Nb", "Nb", "Nb"], "positions_A": [[-15.969, 2.122, 17.998], [-16.012, 4.358, 19.431], [-14.07, 3.222, 16.472], [-12.173, 2.12, 18.002], [-12.129, 4.357, 19.432], [-10.488, 3.201, 16.193], [-14.069, 5.434, 17.976], [-14.073, 7.571, 19.546], [-12.27, 6.521, 16.19], [-8.445, 2.172, 17.77], [-8.518, 4.281, 19.381], [-6.488, 3.266, 16.191], [-10.312, 5.426, 17.768], [-10.237, 7.532, 19.385], [-8.269, 6.455, 16.189], [-7.034, -1.598, 14.077], [-4.693, -0.005, 13.872], [-7.073, 1.61, 14.068], [0.085, -0.005, 13.848], [-2.306, 1.614, 14.067], [-4.689, 3.226, 14.01], [-0.081, 3.246, 13.852], [-2.348, 4.91, 14.078], [-7.04, 3.252, 11.646], [-4.693, -1.626, 11.646], [-7.04, 0.0, 11.646], [0.0, 4.877, 11.646], [-2.346, 0.0, 11.646], [-4.693, 1.626, 11.646], [0.0, 1.626, 11.646], [-2.346, 3.252, 11.646], [-7.04, 1.626, 9.254], [-4.693, 3.252, 9.254], [-7.04, -1.626, 9.254], [0.0, 3.252, 9.254], [-2.346, 4.877, 9.254], [-4.693, 0.0, 9.254], [0.0, 0.0, 9.254], [-2.346, 1.626, 9.254], [-7.04, 0.0, 7.0], [-4.693, 1.626, 7.0], [-7.04, 3.252, 7.0], [0.0, 1.626, 7.0], [-2.346, 3.252, 7.0], [-4.693, -1.626, 7.0], [0.0, 4.877, 7.0], [-2.346, 0.0, 7.0]]}, "structure_after_dft": {"cell_A": [[-0.0, 6.503, 0.0], [-9.386, -3.251, 0.0], [0.0, 0.0, 26.546]], "symbols": ["Hf", "Se", "Se", "Hf", "Se", "Se", "Hf", "Se", "Se", "Hf", "Se", "Se", "Hf", "Se", "Se", "Nb", "Nb", "Nb", "Nb", "Nb", "Nb", "Nb", "Nb", "Nb", "Nb", "Nb", "Nb", "Nb", "Nb", "Nb", "Nb", "Nb", "Nb", "Nb", "Nb", "Nb", "Nb", "Nb", "Nb", "Nb", "Nb", "Nb", "Nb", "Nb", "Nb", "Nb", "Nb"], "positions_A": [[-15.949, 2.126, 17.97], [-16.045, 4.375, 19.343], [-14.083, 3.212, 16.423], [-12.214, 2.125, 17.968], [-12.114, 4.371, 19.344], [-10.547, 3.196, 16.134], [-14.078, 5.406, 17.912], [-14.081, 7.562, 19.506], [-12.315, 6.552, 16.148], [-8.451, 2.197, 17.63], [-8.546, 4.284, 19.265], [-6.461, 3.301, 16.153], [-10.33, 5.445, 17.621], [-10.23, 7.532, 19.262], [-8.229, 6.452, 16.136], [-7.012, -1.596, 14.045], [-4.693, -0.006, 13.83], [-7.085, 1.61, 14.08], [0.123, -0.012, 13.858], [-2.303, 1.609, 14.076], [-4.694, 3.228, 13.979], [-0.124, 3.24, 13.857], [-2.373, 4.905, 14.041], [-7.04, 3.252, 11.65], [-4.693, -1.626, 11.65], [-7.04, 0.0, 11.65], [0.0, 4.877, 11.65], [-2.346, 0.0, 11.65], [-4.693, 1.626, 11.65], [0.0, 1.626, 11.65], [-2.346, 3.252, 11.65], [-7.04, 1.626, 9.316], [-4.693, 3.252, 9.316], [-7.04, -1.626, 9.316], [0.0, 3.252, 9.316], [-2.346, 4.877, 9.316], [-4.693, 0.0, 9.316], [0.0, 0.0, 9.316], [-2.346, 1.626, 9.316], [-7.04, 0.0, 7.079], [-4.693, 1.626, 7.079], [-7.04, 3.252, 7.079], [0.0, 1.626, 7.079], [-2.346, 3.252, 7.079], [-4.693, -1.626, 7.079], [0.0, 4.877, 7.079], [-2.346, 0.0, 7.079]]}}, {"contact_thickness": "5 planes", "contact_strains": [0.0072, -0.0132], "area_A2": 61.04, "weight": 0.5, "values": {"electron_barrier_eV": 0.183, "hole_barrier_eV": 0.953, "work_function_of_slab_underside_eV": 4.695, "vacuum_level_change_on_adding_sheet_eV": 0.063, "rigid_work_of_separation_J_per_m2": 1.787, "spacing_between_outer_planes_A": 2.212}, "largest_force_eV_per_A": 0.023, "structure_from_learned_potential": {"cell_A": [[-0.0, 6.503, 0.0], [-9.386, -3.251, 0.0], [0.0, 0.0, 28.896]], "symbols": ["Hf", "Se", "Se", "Hf", "Se", "Se", "Hf", "Se", "Se", "Hf", "Se", "Se", "Hf", "Se", "Se", "Nb", "Nb", "Nb", "Nb", "Nb", "Nb", "Nb", "Nb", "Nb", "Nb", "Nb", "Nb", "Nb", "Nb", "Nb", "Nb", "Nb", "Nb", "Nb", "Nb", "Nb", "Nb", "Nb", "Nb", "Nb", "Nb", "Nb", "Nb", "Nb", "Nb", "Nb", "Nb", "Nb", "Nb", "Nb", "Nb", "Nb", "Nb", "Nb", "Nb"], "positions_A": [[-11.283, 2.118, 20.35], [-11.323, 4.353, 21.786], [-9.383, 3.219, 18.823], [-7.484, 2.118, 20.35], [-7.443, 4.352, 21.786], [-5.794, 3.199, 18.546], [-9.382, 5.429, 20.329], [-9.383, 7.568, 21.896], [-7.58, 6.516, 18.543], [-3.755, 2.168, 20.126], [-3.829, 4.278, 21.738], [-1.799, 3.263, 18.545], [-5.624, 5.421, 20.126], [-5.55, 7.53, 21.738], [-3.585, 6.452, 18.545], [-7.001, -1.641, 16.412], [-4.773, -0.006, 16.198], [-7.043, 1.655, 16.425], [0.0, -0.007, 16.217], [-2.379, 1.61, 16.411], [-4.61, 3.246, 16.195], [0.002, 3.223, 16.356], [-2.341, 4.906, 16.427], [-7.04, 3.252, 14.01], [-4.693, -1.626, 14.01], [-7.04, 0.0, 14.01], [0.0, 4.877, 14.01], [-2.346, 0.0, 14.01], [-4.693, 1.626, 14.01], [0.0, 1.626, 14.01], [-2.346, 3.252, 14.01], [-7.04, 1.626, 11.628], [-4.693, 3.252, 11.628], [-7.04, -1.626, 11.628], [0.0, 3.252, 11.628], [-2.346, 4.877, 11.628], [-4.693, 0.0, 11.628], [0.0, 0.0, 11.628], [-2.346, 1.626, 11.628], [-7.04, 0.0, 9.245], [-4.693, 1.626, 9.245], [-7.04, 3.252, 9.245], [0.0, 1.626, 9.245], [-2.346, 3.252, 9.245], [-4.693, -1.626, 9.245], [0.0, 4.877, 9.245], [-2.346, 0.0, 9.245], [-7.04, -1.626, 7.0], [-4.693, 0.0, 7.0], [-7.04, 1.626, 7.0], [0.0, 0.0, 7.0], [-2.346, 1.626, 7.0], [-4.693, 3.252, 7.0], [0.0, 3.252, 7.0], [-2.346, 4.877, 7.0]]}, "structure_after_dft": {"cell_A": [[-0.0, 6.503, 0.0], [-9.386, -3.251, 0.0], [0.0, 0.0, 28.896]], "symbols": ["Hf", "Se", "Se", "Hf", "Se", "Se", "Hf", "Se", "Se", "Hf", "Se", "Se", "Hf", "Se", "Se", "Nb", "Nb", "Nb", "Nb", "Nb", "Nb", "Nb", "Nb", "Nb", "Nb", "Nb", "Nb", "Nb", "Nb", "Nb", "Nb", "Nb", "Nb", "Nb", "Nb", "Nb", "Nb", "Nb", "Nb", "Nb", "Nb", "Nb", "Nb", "Nb", "Nb", "Nb", "Nb", "Nb", "Nb", "Nb", "Nb", "Nb", "Nb", "Nb", "Nb"], "positions_A": [[-11.25, 2.141, 20.314], [-11.4, 4.401, 21.654], [-9.396, 3.25, 18.774], [-7.529, 2.141, 20.303], [-7.384, 4.398, 21.656], [-5.917, 3.204, 18.433], [-9.39, 5.409, 20.3], [-9.388, 7.579, 21.86], [-7.672, 6.56, 18.491], [-3.795, 2.214, 19.851], [-3.872, 4.279, 21.532], [-1.728, 3.31, 18.494], [-5.611, 5.468, 19.851], [-5.527, 7.533, 21.535], [-3.478, 6.448, 18.44], [-6.999, -1.632, 16.416], [-4.814, -0.013, 16.212], [-7.062, 1.651, 16.39], [0.0, -0.007, 16.172], [-2.389, 1.618, 16.422], [-4.571, 3.237, 16.212], [-0.003, 3.233, 16.304], [-2.32, 4.906, 16.388], [-7.04, 3.252, 13.992], [-4.693, -1.626, 13.992], [-7.04, 0.0, 13.992], [0.0, 4.877, 13.992], [-2.346, 0.0, 13.992], [-4.693, 1.626, 13.992], [0.0, 1.626, 13.992], [-2.346, 3.252, 13.992], [-7.04, 1.626, 11.673], [-4.693, 3.252, 11.673], [-7.04, -1.626, 11.673], [0.0, 3.252, 11.673], [-2.346, 4.877, 11.673], [-4.693, 0.0, 11.673], [0.0, 0.0, 11.673], [-2.346, 1.626, 11.673], [-7.04, 0.0, 9.333], [-4.693, 1.626, 9.333], [-7.04, 3.252, 9.333], [0.0, 1.626, 9.333], [-2.346, 3.252, 9.333], [-4.693, -1.626, 9.333], [0.0, 4.877, 9.333], [-2.346, 0.0, 9.333], [-7.04, -1.626, 7.105], [-4.693, 0.0, 7.105], [-7.04, 1.626, 7.105], [0.0, 0.0, 7.105], [-2.346, 1.626, 7.105], [-4.693, 3.252, 7.105], [0.0, 3.252, 7.105], [-2.346, 4.877, 7.105]]}}], "notes_on_the_results": {"notes": ["in the slab's own method the sheet's conduction edge lies at +0.01 eV from the Fermi level, so with 0.1 eV of smearing electrons enter that band and hold the Fermi level there; the electron barrier uses HSE06's edge with its spin–orbit shift, which lies at +0.17 eV from that one", "the sheet is chemically bound, by over 1 J/m², so mixed states may lie in its gap, and the barriers only say where the free sheet's edges would lie"]}, "run_times": ["starting structure from the learned potential PET-MAD, 2 runs (47 to 55 atoms): 29 to 41 s each on 16 vCPUs (AMD EPYC).", "r²SCAN+rVV10 relaxation in our DFT code, 2 runs (47 to 55 atoms): 171 to 335 s each on 16 vCPUs (AMD EPYC).", "r²SCAN+rVV10 single point in our DFT code, 2 runs (47 to 55 atoms): 155 to 158 s each on 16 vCPUs (AMD EPYC).", "r²SCAN+rVV10 single points on the whole and its two parts in our DFT code, 2 runs (47 to 55 atoms): 93 to 109 s each on 16 vCPUs (AMD EPYC)."]}